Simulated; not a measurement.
{"formula": "Cm2BrCl5", "space_group": "Pm", "property": "relaxed structure and formation energy", "method": {"name": "r²SCAN+rVV10", "program": "dft", "known_error": "On compounds of Pa to Cm in our tests, with or without rVV10, it missed over 50 measured formation enthalpies by 0.07 to 0.08 eV per atom and 147 volumes by 2.2% on average."}, "notes": ["DFT took every step of the relaxation. No distortion of lower symmetry was looked for, except any that an order of spins or orbitals brings, so the crystal may be unstable against one.", "The values with spin–orbit coupling rest on a further run, with no atom moved and the spins started along c. All the others leave it out. With Pa to Cm we haven't tested the coupling's effect on the formation energy against measurement, and it can differ much between functionals and between programs.", "The hull is built from a list of measured and predicted phases of these elements, in the same method. Most of those were relaxed by a learned potential and then loosely by DFT, which in a few left the potential's cell as it was.", "In our tests the cohesive energies of Th to Cm missed by up to 1 eV per atom.", "The density takes Cm's mass number as 247.", "A label such as Cm1 counts that element's sites, in the structure's order.", "Our list of phases has no other structure of this formula, so none was compared.", "Nearly all the compounds of Cm from which the hull is built are copies of like elements' compounds, so a missing competing phase is likelier than usual.", "Curium has no stable isotope, so this crystal is radioactive.", "Its gap is called direct or indirect in the zone of the magnetic cell, which is twice as large as the crystal's primitive cell and folds its bands.", "The gap of a halide in r²SCAN+rVV10 is typically 25 to 35% too narrow, by our tests.", "With spin–orbit coupling a gap in r²SCAN+rVV10 is usually too narrow, so it needn't be nearer the real one than the gap without.", "r²SCAN+rVV10 can choose the wrong magnetic order, or give one to a crystal that really has none."], "structure": {"cell": {"a": 7.325, "b": 4.205, "c": 7.47, "beta": 118.48}, "sites": [["Cm", "1a", 0, 0, 0], ["Cm", "1b", 0.3371, 0.5, 0.6679], ["Br", "1a", 0.3919, 0, 0.4121], ["Cl", "1a", 0.0597, 0, 0.6338], ["Cl", "1a", 0.5797, 0, 0.942], ["Cl", "1b", 0.2744, 0.5, 0.0191], ["Cl", "1b", 0.7642, 0.5, 0.7334], ["Cl", "1b", 0.9728, 0.5, 0.2488]], "relaxed_in": "r²SCAN+rVV10", "before_relaxation": {"source": "a guess, made by putting other elements into another crystal's structure, with its cell estimated from like compounds, by learned potentials and a fit to DFT's volumes", "space_group": "Pm", "cell": {"a": 7.374, "b": 4.248, "c": 7.513, "beta": 118.65}, "sites": [["Cm", "1a", 0, 0, 0], ["Cm", "1b", 0.3376, 0.5, 0.669], ["Br", "1a", 0.3892, 0, 0.414], ["Cl", "1a", 0.0637, 0, 0.6369], ["Cl", "1a", 0.5801, 0, 0.939], ["Cl", "1b", 0.2716, 0.5, 0.0179], ["Cl", "1b", 0.7642, 0.5, 0.7363], ["Cl", "1b", 0.9767, 0.5, 0.2483]]}}, "values": {"formation_energy_eV_per_atom": -2.531, "energy_above_hull_meV_per_atom": 4, "cohesive_energy_eV_per_atom": 4.57, "band_gap_eV": 3.69, "gap_is_direct": false, "least_direct_gap_eV": 3.72, "density_g_per_cm3": 6.17, "volume_Å3_per_atom": 25.28, "magnetic_order": "antiferromagnetic", "kind_of_order_is_decided_in_this_method": true, "net_moment_μB_per_formula_unit": 0.0, "formation_energy_with_spin_orbit_eV_per_atom": -2.504, "band_gap_with_spin_orbit_eV": 3.38, "dimensions_of_bonding": 3, "is_polar": true, "nearest_neighbours_Å": {"Cm–Cl": 2.84, "Cm–Br": 2.99}, "neighbours": {"Cm1": "8 Cl at 2.84 to 2.97 Å and 1 Br at 3.05 Å [CmCl₈Br tricapped trigonal prism]", "Cm2": "7 Cl at 2.85 to 2.99 Å and 2 Br at 2.99 Å [CmCl₇Br₂ tricapped trigonal prism]", "Br": "3 Cm (2 at 2.99 and 1 at 3.05 Å)", "Cl1, Cl2, Cl3 and Cl4": "3 Cm at 2.84 to 2.97 Å", "Cl5": "3 Cm (2 at 2.88 and 1 at 2.99 Å)"}, "lowest_mixture_of_other_formulas": [{"formula": "CmCl3", "space_group": "P6_3/m", "share_of_atoms": 0.5, "formation_energy_eV_per_atom": -2.631}, {"formula": "CmBrCl2", "space_group": "P2_1/m", "share_of_atoms": 0.5, "formation_energy_eV_per_atom": -2.439, "structure_is_by_analogy": true}], "energy_above_that_mixture_meV_per_atom": 4}, "notes_on_the_results": {"notes": ["Through its 1 Br and 8 Cl, Cm1 shares faces with 2 Cm, and edges with 6 Cm. Through its 2 Br and 7 Cl, Cm2 shares faces with 2 Cm, and edges with 6 Cm.", "The formation energy is relative to antiferromagnetic distorted double hcp Cm, solid Br₂ and Cl₂ molecules.", "The relaxed crystal is itself among the listed phases, one built by analogy with a form of Nd₂BrCl₅."]}, "run_times": {"relaxation_and_ground_state": ["r²SCAN+rVV10 single point, 10 runs (spin-polarised): from 13 s (8 atoms, 48 k-points, light settings) to 82 s (8 atoms, 48 k-points) on 4 vCPUs, summing to 6.2 min.", "r²SCAN+rVV10 single point, 9 runs (spin-polarised): from 12 s (16 atoms, 30 k-points, light settings) to 2.2 min (16 atoms, 120 k-points) on 16 vCPUs (Intel Xeon), summing to 5.6 min.", "r²SCAN+rVV10 relaxation (8 atoms, 48 k-points, spin-polarised, 4 steps): 65 s on 16 vCPUs (Intel Xeon).", "r²SCAN+rVV10 single point with band energies, 3 runs (16 atoms, spin-polarised): from 54 s (16 k-points, bands at 12 k-points) to 4.5 min (120 k-points, bands at 59 k-points) on 16 vCPUs (Intel Xeon), summing to 9.0 min.", "r²SCAN+rVV10+SOC single point with band energies, 2 runs (16 atoms, 16 k-points): 6.0 min (bands at 12 k-points) and 63 min (with a search for the band edges over many further k-points) on 16 vCPUs (Intel Xeon).", "Together these used 23 vCPU-hours."]}}